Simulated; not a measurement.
{"property": "formation energy and charge levels of a defect in a 2D semiconductor or insulator", "host": "monolayer MoS₂ (2H) under 4% biaxial tension", "formula": "MoS2", "defect": "an adatom of K", "symbol": "K_ad", "series": ["Adatoms on monolayer MoS₂ under 4% biaxial tension, with what is put in changing", "K_ad in monolayer MoS₂, with the biaxial strain changing"], "method": "Plane-wave PAW DFT in our DFT code, on a free-standing monolayer that repeats only in its plane, with no symmetry and no vibrations. r²SCAN+rVV10 made 74 rough relaxations in a cell of 48 sites at one k-point, from different sites, remade bonds, random moves and net spins, and from the lowest neutral shapes among 120 relaxations in a learned potential. The search had no starts from the learned potential PET-MAD. In 3,051 other cases its starts gave a neutral form over 0.1 eV (4% of a typical gap) below the other first starts' in 1.0%, and such a form of another defect in 2.4%. That test covered only neutral states. r²SCAN+rVV10 relaxed the lowest few at each charge in the main cell of 108 sites at Γ, and HSE06, which has no dispersion here, relaxed the lowest few of those, and each charge's shape at the next. r²SCAN+rVV10 also tried HSE06's lowest. rev-vdW-DF2 relaxed only r²SCAN+rVV10's lowest, or failing that HSE06's. Each of these three functionals has its own lattice, which is strained and held. Forces were brought under 0.025 eV/Å. The charges from −2 to +2 were tried. The screened hybrid is a single point on HSE06's structure. It is r²SCAN with a share of exact exchange that follows the sheet's calculated screening, from 5% at short range to 100% at long range. Spin–orbit coupling is only in the values that name it, which are single points with any moment along the normal. Each listed charge's lowest state in the main cell was tested by our DFT code's search for lower electronic states. A charged cell is corrected to a lone defect by our own form of the dielectric-slab correction (after Komsa and others, Phys. Rev. X 4, 031044), with r²SCAN+rVV10's static polarisabilities and the far atoms' potentials.", "lab_check_and_known_error": "This kind missed its lab check for levels, sites and ionisation energies, and passed it for the type of doping. The levels were measured by tunnelling in Mo and W dichalcogenides on substrates, while these sheets are free, and are themselves uncertain by 0.1 to 0.35 eV. With spin–orbit shifts added, HSE06's one-electron levels missed 21 measured depths by 0.30 eV on average (14% of the gap, against a mark of 10%), mostly by being shallower, and ordered 87% of clearly different pairs rightly. Its charge transition levels missed 12 by 0.29 eV (15%), the screened hybrid's by 0.27 (14%), and both ordered only 55% rightly. HSE06 had the measured type of doping in 24 of 26 cases, and the site, shape or spin in 10 of 14, some of them measured on thicker crystals, and two hosts' ionisation energies missed by 3% on average. Before doubtful measurements were set aside those were 25 of 29, 10 of 15 and, for three hosts, 6%. No formation energy was checked against a measurement. In r²SCAN+rVV10, and mostly in Mo and W dichalcogenides, a cell about twice as large moved formation energies and levels by 0.02 eV on average (under 1% of the mean energy or gap), though a shallow carrier's can move by 0.2. In that functional VASP repeated 49 formation energies to 0.02 eV on average (0.7% of their mean size), and 99 levels to under 0.01 eV (0.3% of the gap). In 59 cases from across this kind, a search with three times the starts found an HSE06 state that was over 0.1 eV lower (4% of a typical gap) at 10 of 195 charges, by up to 0.85 eV, though at none in a Mo or W dichalcogenide.", "definitions": "A defect counts as named while its guests stay near their sites and no other atom leaves its own by most of a bond. Other defects of the same atoms, such as swaps, weren't searched in full. Charge transition levels are thermodynamic, between the lowest shapes and spins found at each charge, and include the weakly screened energy of charging a sheet in vacuum. Of the band gaps, only the screened hybrid's and G₀W₀'s have that energy too, so a level just beyond another method's edge (a negative depth) can be inside a free sheet's gap. The screened hybrid's depths can be a few tenths of an eV too large, as its gap is mostly wider than G₀W₀'s and lacks spin–orbit coupling. A substrate or a dielectric would narrow the gap, and make donors and acceptors shallower. A carrier spreads over the cell if its mean weight on the outer half of the atoms is over 60% of that on all. A charge that is only such a carrier isn't counted, and a method that doesn't hold a charge has no value for its levels. A defect that is positive at mid-gap acts as a donor, and one that is negative as an acceptor, while a neutral one may still be a deep trap. There two charges are given where a level lies within 0.1 eV, and a neutral defect's spread carrier counts as given up. The screening length is 2π times the in-plane polarisability. One-electron levels are Kohn–Sham eigenvalues above that method's valence band, aligned by the far atoms with no charge correction. They're among the ten bands on either side of the last filled one, less those that spread over the cell. Without spin or spin–orbit coupling each holds two electrons. HSE06's solid reservoirs have r²SCAN+rVV10's cells, which are scaled to its own minimum unless they hold layers, chains or molecules. In a limit that is rich in one of the host's elements, the monolayer sets the other's, and no further compound is considered. A method in which the monolayer is unstable against its elements has no such limits. Heights count from the bent sheet, and nearest atoms are in Å from the defect's middle, with z along the normal. Moments are Hirshfeld's. A small v is a vacancy.", "notes": ["At the charge +2 a relaxation of the main cell gave no result in r²SCAN+rVV10, so a state or a level may be missing.", "At the charge -1, r²SCAN+rVV10 didn't hold a further electron at the defect.", "At the charge -2, r²SCAN+rVV10 didn't hold a further electron at the defect."], "host_values": {"lattice_constants_Å": {"HSE06": [3.276], "r²SCAN+rVV10": [3.299], "rev-vdW-DF2": [3.297]}, "bonds_in_HSE06_Å": {"Mo–S": [2.42]}, "band_gap_eV": {"HSE06": 1.29, "screened hybrid": 1.76, "r²SCAN+rVV10": 0.88, "rev-vdW-DF2": 0.9, "r²SCAN+rVV10 with spin–orbit coupling": 0.88}, "valence_band_from_the_vacuum_eV": {"HSE06": -6.16, "screened hybrid": -6.36, "r²SCAN+rVV10": -5.9, "rev-vdW-DF2": -5.94, "r²SCAN+rVV10 with spin–orbit coupling": -5.9}, "static_screening_length_in_r²SCAN+rVV10_Å": 46.4, "formation_energy_eV_per_formula_unit": {"HSE06": -2.77, "r²SCAN+rVV10": -2.63, "rev-vdW-DF2": -2.54}}, "formation_energy_when_neutral_eV": {"caution": "Some of these results are doubtful; see the notes after them.", "from bcc K": {"HSE06": -1.54, "r²SCAN+rVV10": -1.8, "rev-vdW-DF2": -1.52}, "notes_on_the_results": {"caution": ["A carrier spreads over the cell, so this value depends on the cell's size. In r²SCAN+rVV10 it moves by +0.25 eV from Γ to the zone's boundary."]}}, "energy_released_as_the_free_neutral_atom_joins_the_sheet_eV": {"HSE06": 2.38, "r²SCAN+rVV10": 2.71, "rev-vdW-DF2": 2.35}, "charge_with_the_Fermi_level_at_mid_gap": {"HSE06": "+1", "screened hybrid": "+1", "r²SCAN+rVV10": "+1", "rev-vdW-DF2": "+1"}, "charges_stable_within_the_gap": {"HSE06": [1, 0], "screened hybrid": [1, 0]}, "charge_transition_levels": [{"transition": "(+1/0)", "caution": "Some of these results are doubtful; see the notes after them.", "from_the_vacuum_eV": {"HSE06": -5.3, "screened hybrid": -5.26, "r²SCAN+rVV10": -5.37, "rev-vdW-DF2": -5.36, "r²SCAN+rVV10 with spin–orbit coupling": -5.37}, "above_the_valence_band_eV": {"HSE06": 0.85, "screened hybrid": 1.1, "r²SCAN+rVV10": 0.53, "rev-vdW-DF2": 0.57, "r²SCAN+rVV10 with spin–orbit coupling": 0.52}, "below_the_conduction_band_eV": {"HSE06": 0.43, "screened hybrid": 0.66, "r²SCAN+rVV10": 0.35, "rev-vdW-DF2": 0.33, "r²SCAN+rVV10 with spin–orbit coupling": 0.35}, "notes_on_the_results": {"caution": ["A carrier spreads over the cell, so this is a shallow, band-like level whose depth is mostly set by the cell's size, above all in the screened hybrid. In r²SCAN+rVV10 it moves by +0.25 eV from Γ to the zone's boundary."]}}], "agreement_of_the_methods": "HSE06, r²SCAN+rVV10 and rev-vdW-DF2 agree on the sign of the formation energy from the elements, and span 0.28 eV, or 16% of the largest. HSE06, screened hybrid, r²SCAN+rVV10 and rev-vdW-DF2 agree on its charge at mid-gap. From the vacuum, the 4 functionals' (+1/0) levels span 0.11 eV, or 9% of HSE06's gap.", "states": [{"charge": 1, "method": "HSE06", "net_spin_μB": 0, "structure": "One K lies 2.63 Å beyond the sheet's outer plane of atoms, in line with a site of Mo along the normal, with 3 S at 3.25 Å and 1 Mo at 4.13 Å.", "Bader_charges_e": ["K +0.92"], "one_electron_levels_in_the_gap_eV": {"HSE06": [], "r²SCAN+rVV10 with spin–orbit coupling": []}, "charge_correction_eV": 1.06, "nearest_atoms": ["K 0.00 0.00 4.15", "S 0.00 1.90 1.52", "S 1.65 -0.95 1.52", "S -1.65 -0.95 1.52", "Mo 0.00 0.00 0.01"], "next_states_found": [{"higher_by_eV": {"HSE06": 0.02}, "net_spin_μB": 0, "structure": "One K lies 2.65 Å beyond the sheet's outer plane of atoms, in a hollow, with 3 S at 3.26 Å."}]}, {"charge": 0, "method": "HSE06", "net_spin_μB": 1, "structure": "One K lies 2.48 Å beyond the sheet's outer plane of atoms, in line with a site of Mo along the normal, with 3 S at 3.14 Å and 1 Mo at 3.98 Å.", "largest_moments_μB": ["Mo 0.13", "Mo 0.09", "Mo 0.09", "Mo 0.09", "Mo -0.09", "Mo -0.09", "Mo -0.09"], "Bader_charges_e": ["K +0.91"], "electrons_spread_over_the_cell": 1, "one_electron_levels_in_the_gap_eV": {"HSE06": [], "r²SCAN+rVV10 with spin–orbit coupling": []}, "nearest_atoms": ["K 0.00 0.00 3.99", "S 0.00 1.91 1.50", "S 1.65 -0.96 1.50", "S -1.65 -0.96 1.50", "Mo 0.00 0.00 0.01"], "next_states_found": [{"higher_by_eV": {"HSE06": 0.02}, "net_spin_μB": 1, "structure": "One K lies 2.48 Å beyond the sheet's outer plane of atoms, in a hollow, with 3 S at 3.14 Å."}]}], "lowest_neutral_shapes_of_the_search": [{"method": "r²SCAN+rVV10, roughly, in the small cell", "above_the_lowest_eV": 0.0, "net_spin_μB": 1, "structure": "One K lies 2.40 Å beyond the sheet's outer plane of atoms, in line with a site of Mo along the normal, with 3 S at 3.09 Å and 1 Mo at 3.91 Å."}, {"method": "r²SCAN+rVV10, roughly, in the small cell", "above_the_lowest_eV": 0.02, "net_spin_μB": 1, "structure": "One K lies 2.39 Å beyond the sheet's outer plane of atoms, in a hollow, with 3 S at 3.08 Å."}], "run_times": ["r²SCAN+rVV10 single point in our DFT code (48 atoms): 20 s on 4 vCPUs (AMD EPYC).", "r²SCAN+rVV10 rough relaxations of the search, up to eight in turn, in our DFT code, 14 runs (49 atoms): 26 to 9,422 s each on 4 vCPUs (AMD EPYC 9755).", "relaxations with a learned potential, and not DFT (49 atoms): 2 s on one shared H100.", "r²SCAN+rVV10 single point in our DFT code, 4 runs (108 to 109 atoms): 23 to 135 s each on 16 vCPUs (AMD EPYC, AMD EPYC 9755).", "r²SCAN+rVV10 relaxation in our DFT code, 8 runs (109 atoms): 72 to 253 s each on 16 vCPUs (AMD EPYC 9755).", "HSE06 single point in our DFT code (108 atoms): 11 s on one H200.", "HSE06 relaxation in our DFT code, 6 runs (109 atoms): 11 to 29 s each on one H100.", "HSE06 search for a lower electronic state in our DFT code, 4 runs (109 atoms): 39 to 73 s each on one H100.", "r²SCAN+rVV10 search for a lower electronic state in our DFT code, 4 runs (109 atoms): 519 to 1,063 s each on 16 vCPUs (AMD EPYC 9755, Intel Xeon 6975P-C).", "screened hybrid single point in our DFT code (108 atoms): 22 s on one H200.", "screened hybrid single point with a search for a lower electronic state in our DFT code, 2 runs (109 atoms): 33 to 176 s each on one H100.", "rev-vdW-DF2 single point in our DFT code (108 atoms): 31 s on 16 vCPUs (AMD EPYC).", "rev-vdW-DF2 relaxation with a search for a lower electronic state in our DFT code, 2 runs (109 atoms): 52 to 275 s each on 16 vCPUs (AMD EPYC 9755).", "r²SCAN+rVV10 spin–orbit single point in our DFT code (108 atoms): 16 s on one H200.", "r²SCAN+rVV10 spin–orbit single point with a search for a lower electronic state in our DFT code, 2 runs (109 atoms): 16 to 83 s each on one H100."]}